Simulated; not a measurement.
{"formula": "ZnSb2O(PO4)2", "space_group": "P2_12_12_1", "property": "orbital make-up of the electronic states", "method": {"name": "r²SCAN, with Löwdin's projections of the states", "program": "our DFT code", "known_error": "In our tests on 61 crystals, our DFT code and VASP agreed within 0.05 eV on a centre and 1 point on a share nine times in ten, but another choice of orbitals often changes a share by 10 to 60% of itself, and typically moves a centre by 0.1 eV, or by 0.3 for an early metal's d and 0.7 for a metal's p."}, "notes": ["Our DFT code projects the states on free atoms' orbitals, made orthogonal by Löwdin's method, and our own script averages over energy, so counts and shares are approximate.", "A shell's centre is the mean energy of the middle 80% of its filled states, over all its element's atoms, and its marks are the means around their 10% and 90% points. Its count includes its share of the bonds, so a formally empty shell has one too.", "What a shell has below the lowest energy that is counted, as in the 2s bands of N, O and F, is left out, so its count can be short.", "In our tests against measurement (in arXiv:1505.05245 and arXiv:2007.11150), r²SCAN put the d states of Zn and Cd 1.6 to 3.2 eV too high.", "Energies are from the valence-band top, and states are counted down to −12 eV, or −17 for Zn 3d and Sb 5s. A shell may have gaps between its marks, so its centre is a mean and needn't be a level. Weight in a distant band can pull a mark far out, and the centre too.", "The shares of the highest filled and the lowest empty state are means over any states that are degenerate with them. Those within 0.3 eV can differ, since a flatter band nearby can outweigh that state.", "The rest of the states lies in shells that aren't named, such as most elements' outer s, or in no orbital, as between the atoms. Most metals' empty p shells aren't projected on, so their neighbours' counts and shares take in part of that weight.", "These states are calculated without spin–orbit coupling, which would split Sb 5p.", "The remaining notes are on the crystal's structure and ground state.", "The gap in r²SCAN is typically 20 to 30% too narrow, by our tests."], "caution": "The crystal's structure or ground state is in some doubt; see the notes after the results.", "structure": {"cell": {"a": 6.509, "b": 6.843, "c": 18.479}, "sites": [["Zn", "4a", 0.0952, 0.0378, 0.0228], ["Sb", "4a", 0.0327, 0.6833, 0.1482], ["Sb", "4a", -0.0768, 0.455, 0.8318], ["P", "4a", 0.1161, 0.49, -0.0034], ["P", "4a", 0.0262, 0.9312, 0.8417], ["O", "4a", 0.0757, 0.7093, 0.8331], ["O", "4a", 0.1138, 0.3189, 0.0486], ["O", "4a", 0.1088, 0.6845, 0.0437], ["O", "4a", 0.0898, 0.0037, 0.9152], ["O", "4a", -0.1429, 0.4483, 0.3485], ["O", "4a", 0.2075, 0.4579, 0.6753], ["O", "4a", 0.0851, -0.0059, 0.5492], ["O", "4a", 0.3591, -0.0376, 0.2808], ["O", "4a", 0.3023, 0.5034, 0.9475]], "relaxed_in": "r²SCAN", "starting_structure": "a calculated one from the Materials Project"}, "values": {"filled_shells": {"Zn 3d": {"electrons_per_atom": 10.0, "centre_eV": -4.12, "lower_mark_eV": -5.5, "upper_mark_eV": -2.3}, "Sb 5s": {"electrons_per_atom": 1.6, "centre_eV": -5.74, "lower_mark_eV": -9.9, "upper_mark_eV": -0.5}, "Sb 5p": {"electrons_per_atom": 1.4, "centre_eV": -3.67, "lower_mark_eV": -7.2, "upper_mark_eV": -0.5}, "P 3p": {"electrons_per_atom": 1.1, "centre_eV": -5.38, "lower_mark_eV": -7.5, "upper_mark_eV": -2.5}, "O 2p": {"electrons_per_atom": 5.1, "centre_eV": -3.17, "lower_mark_eV": -7.2, "upper_mark_eV": -0.8}}, "shares_within_0.3_eV_of_the_valence_band_top_percent": {"O 2p": 69, "Sb 5s": 14, "Sb 5p": 12, "Zn 3d": 2, "the rest": 2}, "shares_within_0.3_eV_of_the_conduction_band_bottom_percent": {"Sb 5p": 73, "O 2p": 10, "P 3p": 1, "the rest": 16}, "shares_of_the_highest_filled_state_percent": {"O 2p": 64, "Sb 5s": 17, "Sb 5p": 14, "Zn 3d": 2, "the rest": 2}, "shares_of_the_lowest_empty_state_percent": {"Sb 5p": 73, "O 2p": 10, "P 3p": 1, "the rest": 16}}, "ground_state": {"method": "r²SCAN", "program": "our DFT code", "energy_above_hull_meV_per_atom": 43, "magnetic_order": "none"}, "notes_on_the_results": {"notes": ["The remaining notes are on the crystal's structure and ground state.", "The crystal's relaxation moved far from the starting structure."]}, "run_times": {"this_property": ["Our DFT code, r²SCAN single point with density of states (56 atoms, 48 k-points, 216-point k-mesh for the density of states): 4.0 min on 16 vCPUs (AMD EPYC)."]}}